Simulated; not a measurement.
{"material": "amorphous SiO₂/largely crystalline HfO₂ with an oxide layer of 75% Ca and 25% Sn", "family": "dipole layers between amorphous silica and largely crystalline hafnia", "design": {"dopant": "Sn", "codopant": "Ca", "share": 75}, "added_cations_1e14_per_cm2": {"Ca": 5.44, "Sn": 1.81}, "method": "Learned potentials made this structure. NEP89 quenched the two films, and PET-MAD relaxed them, and then, with every mass set to 25 u, melted the middle of the stack at 5000 K, held it at 3200 K for 4.5 ps, cooled it to 1400 K in 9 ps and then to 100 K, and relaxed it. r²SCAN at 500 eV (PAW, Γ point, dipole correction) then relaxed it for up to 12 steps, towards 0.12 eV/Å. Atoms tagged 0 stayed where the potentials put them, and those tagged 2 moved as one body. The undoped stacks' and crystalline oxides' values were calculated beforehand in the DFT code, with the same PAW files. A threshold shift is the vacuum step of a blank, which is the same stack with a layer of HfO₂, less this stack's.", "check_against_measurements": "This method missed its check: for six elements, differences between mean shifts were 0.32 V off, where 0.25 was allowed and predicting no change gives 0.44. That supports a large change's direction, and not its size. The other quantities are unchecked. No measured shift was compared for Ca. No measured shift was compared for Sn.", "limits": "There is no silicon channel, gate metal or fixed charge, and the layer was put at the interface by hand. The potentials have no explicit long-range electrostatics. PET-MAD's energies favour large dipoles more than r²SCAN's do, so it probably exaggerates differences between layers. The slab's free faces can set its gap. The melt's height is fixed by an assumed volume for each oxide, which the added thickness mostly repeats.", "note": "This is one small glass. Its step scatters from glass to glass by 0.6 to 1.2 V, depending on the layer, so only the mean of many is a prediction. A state's shares are as the DFT code divides it among the atoms, and another division would give other shares.", "zero_of_the_shifts": "The blank only adds HfO₂ to HfO₂, which should shift nothing, yet its vacuum step lies 0.26 ± 0.05 V from that of the stack with no layer, for an unknown cause. So the zero of these shifts is unsure by about that much, and those from the blank were mostly more negative than the measured ones.", "threshold_shift_of_all_cells_V": {"mean": -0.666, "standard_error": 0.08, "cells": 123, "mean_from_the_stack_with_no_layer": -0.394}, "r2SCAN": {"vacuum_step_hafnia_less_silica_eV": 0.182, "slab_gap_eV": 3.623, "highest_filled_state_shares": {"O": 0.95, "Si": 0.0, "Hf": 0.05, "Ca": 0.0, "Sn": 0.0}, "lowest_empty_state_shares": {"O": 0.64, "Si": 0.08, "Hf": 0.02, "Ca": 0.05, "Sn": 0.2}, "threshold_shift_V": -0.73, "largest_force_left_eV_per_angstrom": 0.071, "dopants": {"Ca": {"effective_coordination_number": 4.46, "oxygen_bond_angstrom": 2.322, "share_of_its_oxygens_on_Si": 0.31, "share_of_its_oxygens_on_Hf": 0.77}, "Sn": {"effective_coordination_number": 4.89, "oxygen_bond_angstrom": 2.02, "share_of_its_oxygens_on_Si": 0.3, "share_of_its_oxygens_on_Hf": 0.6}}, "Si_O_Si_bridges": 42, "oxygens_on_one_Si": 12, "O_O_bonds": 0}, "structure_from_the_learned_potentials": {"cell_angstrom": [10.5, 10.5, 29.0], "elements": "O O Si Si O O O O O Si O O O Si Si Si O O Si O Si O O Si O Si O Si O O O O O O O Si Si O Si O Si Si Si O O O Si Si O Si O O O O Si O O Si O O O O O O Si O O O O O Si O Hf O O O O Hf Hf Hf O O O O O Hf O Hf O Hf O O O O Hf Hf O O Hf O O O Hf Hf Hf O O O O Hf O O Hf O O Hf Hf O O O O O O O O Hf O Hf O O O O Hf O O O Hf Hf O Hf O O Hf O O Ca O Ca Ca Sn O O O Ca O O O Ca Ca O O Sn", "tags": "010111000101001111101011001110110110000000100001010000011011101101010011221212221111212121112222121211121222112221121122122111121112122122211212111111111111111111", "positions_angstrom": [[4.548, 9.423, 6.387], [9.906, 3.605, 9.411], [1.286, 8.733, 8.996], [0.68, 2.619, 9.77], [5.534, 0.829, 12.514], [9.192, 6.725, 19.806], [8.358, 1.677, 8.558], [8.595, 7.397, 7.851], [8.01, 4.345, 7.663], [4.592, 5.842, 10.303], [7.079, 8.586, 5.898], [0.556, 0.838, 15.366], [4.397, 6.359, 8.774], [4.321, 5.8, 7.278], [6.748, 3.982, 13.456], [7.906, 7.025, 18.91], [8.399, 8.319, 10.155], [8.2, 0.675, 11.703], [9.747, 1.003, 12.143], [0.946, 1.65, 8.54], [9.351, 7.27, 9.267], [2.76, 8.645, 8.309], [6.302, 1.354, 10.006], [3.876, 1.118, 12.553], [8.089, 6.135, 5.672], [7.242, 4.876, 6.318], [7.847, 8.635, 18.704], [3.586, 2.906, 9.879], [2.554, 5.845, 13.883], [6.336, 0.711, 5.416], [6.077, 6.535, 10.665], [3.489, 6.376, 11.368], [6.229, 2.314, 7.455], [6.989, 3.004, 12.118], [0.909, 5.579, 11.835], [0.662, 1.818, 6.929], [0.393, 9.435, 6.322], [3.767, 2.085, 8.389], [6.037, 2.273, 5.857], [2.039, 2.406, 6.353], [8.977, 3.139, 8.126], [6.831, 1.205, 8.456], [1.564, 9.496, 11.999], [0.237, 0.528, 6.023], [6.647, 10.227, 7.834], [4.456, 2.57, 5.716], [3.451, 2.866, 6.972], [7.611, 7.068, 10.904], [1.895, 8.942, 5.88], [2.142, 6.383, 12.408], [9.952, 2.892, 6.844], [6.951, 3.549, 5.346], [3.434, 4.455, 7.254], [9.718, 8.455, 5.728], [8.378, 7.651, 6.264], [3.699, 1.93, 11.146], [2.038, 3.453, 9.963], [3.227, 8.516, 6.735], [7.765, 7.292, 12.482], [1.692, 8.011, 12.617], [0.155, 10.198, 12.57], [3.613, 6.975, 6.407], [8.969, 8.865, 16.27], [4.56, 4.201, 10.132], [6.135, 9.835, 6.337], [8.728, 6.004, 10.212], [0.512, 7.299, 9.173], [6.188, 3.264, 14.761], [0.296, 9.447, 7.935], [5.799, 5.492, 6.712], [6.745, 1.453, 11.588], [1.396, 9.494, 10.389], [1.58, 0.099, 22.124], [5.415, 8.853, 21.645], [9.411, 0.624, 18.538], [0.212, 0.102, 23.597], [1.262, 7.045, 19.947], [9.417, 1.848, 23.225], [1.58, 7.099, 22.123], [9.417, 8.847, 23.227], [5.891, 4.825, 17.763], [6.753, 6.574, 15.315], [3.428, 0.464, 16.392], [8.159, 6.006, 17.65], [5.46, 7.102, 23.603], [8.593, 5.757, 15.604], [8.272, 0.098, 23.653], [5.046, 5.036, 19.572], [2.692, 1.849, 21.841], [0.172, 5.268, 19.507], [3.852, 8.702, 18.236], [9.566, 2.174, 13.24], [0.213, 7.101, 23.598], [8.272, 3.599, 23.652], [4.164, 8.847, 23.228], [6.829, 7.099, 22.13], [6.744, 3.624, 19.999], [0.165, 5.354, 21.64], [2.568, 10.473, 18.248], [7.94, 1.849, 21.841], [4.221, 0.312, 19.373], [1.338, 8.921, 17.653], [7.592, 3.753, 18.052], [1.58, 3.599, 22.124], [5.642, 9.153, 19.218], [8.271, 7.098, 23.654], [5.46, 0.1, 23.602], [7.941, 5.35, 21.84], [1.064, 5.619, 17.697], [5.441, 1.89, 19.556], [7.943, 8.848, 21.841], [5.461, 3.6, 23.604], [4.164, 5.348, 23.23], [8.649, 3.828, 16.272], [9.423, 3.621, 19.0], [4.165, 1.847, 23.23], [8.091, 10.229, 17.259], [3.746, 6.392, 19.376], [0.166, 8.853, 21.641], [5.414, 5.353, 21.646], [1.272, 3.642, 20.038], [0.212, 3.6, 23.596], [3.02, 3.6, 23.652], [6.475, 6.934, 19.753], [10.416, 6.396, 15.238], [9.577, 2.219, 15.208], [8.042, 1.032, 15.704], [6.829, 0.098, 22.13], [6.669, 0.17, 20.021], [1.546, 1.747, 17.804], [6.523, 2.075, 17.812], [3.02, 0.098, 23.652], [1.686, 5.292, 15.643], [0.165, 1.854, 21.639], [2.693, 8.849, 21.837], [1.342, 0.204, 19.935], [9.416, 5.348, 23.226], [6.828, 3.599, 22.13], [5.414, 1.854, 21.646], [2.411, 7.176, 18.226], [4.106, 3.321, 19.501], [3.019, 7.098, 23.651], [0.26, 1.933, 19.368], [2.692, 5.349, 21.839], [3.149, 6.658, 16.365], [4.903, 4.978, 15.751], [8.211, 4.706, 13.753], [10.216, 8.935, 19.476], [9.638, 4.468, 11.916], [6.09, 7.07, 13.503], [3.515, 1.807, 13.962], [5.647, 5.161, 13.108], [2.883, 10.332, 12.395], [0.367, 8.921, 15.422], [6.062, 9.797, 17.282], [0.707, 3.491, 15.265], [4.932, 8.511, 13.886], [5.66, 1.361, 15.704], [4.431, 8.678, 16.012], [3.103, 3.767, 16.064], [0.162, 1.8, 11.047], [2.224, 2.009, 15.697]]}, "structure_after_r2SCAN": {"cell_angstrom": [10.5, 10.5, 29.0], "elements": "O O Si Si O O O O O Si O O O Si Si Si O O Si O Si O O Si O Si O Si O O O O O O O Si Si O Si O Si Si Si O O O Si Si O Si O O O O Si O O Si O O O O O O Si O O O O O Si O Hf O O O O Hf Hf Hf O O O O O Hf O Hf O Hf O O O O Hf Hf O O Hf O O O Hf Hf Hf O O O O Hf O O Hf O O Hf Hf O O O O O O O O Hf O Hf O O O O Hf O O O Hf Hf O Hf O O Hf O O Ca O Ca Ca Sn O O O Ca O O O Ca Ca O O Sn", "tags": "010111000101001111101011001110110110000000100001010000011011101101010011221212221111212121112222121211121222112221121122122111121112122122211212111111111111111111", "positions_angstrom": [[4.548, 9.423, 6.387], [9.932, 3.591, 9.397], [1.286, 8.733, 8.996], [0.704, 2.612, 9.778], [5.662, 0.644, 12.417], [9.804, 6.258, 19.788], [8.358, 1.677, 8.558], [8.595, 7.397, 7.851], [8.01, 4.345, 7.663], [4.628, 5.8, 10.285], [7.079, 8.586, 5.898], [1.045, 0.439, 15.309], [4.397, 6.359, 8.774], [4.321, 5.8, 7.278], [6.956, 3.728, 13.48], [8.497, 6.572, 18.927], [8.406, 8.243, 10.184], [8.313, 0.559, 11.61], [9.833, 0.903, 12.116], [0.946, 1.65, 8.54], [9.362, 7.237, 9.257], [2.76, 8.645, 8.309], [6.322, 1.305, 9.987], [4.023, 0.965, 12.493], [8.089, 6.135, 5.672], [7.242, 4.876, 6.318], [8.43, 8.177, 18.724], [3.622, 2.865, 9.9], [2.658, 5.646, 13.776], [6.336, 0.711, 5.416], [6.122, 6.435, 10.663], [3.533, 6.336, 11.333], [6.229, 2.314, 7.455], [7.127, 2.858, 12.068], [0.95, 5.592, 11.733], [0.662, 1.818, 6.929], [0.393, 9.435, 6.322], [3.767, 2.085, 8.389], [6.037, 2.273, 5.857], [2.039, 2.406, 6.353], [8.977, 3.139, 8.126], [6.831, 1.205, 8.456], [1.662, 9.405, 12.0], [0.237, 0.528, 6.023], [6.647, 10.227, 7.834], [4.456, 2.57, 5.716], [3.451, 2.866, 6.972], [7.656, 6.944, 10.886], [1.895, 8.942, 5.88], [2.208, 6.298, 12.378], [9.952, 2.892, 6.844], [6.951, 3.549, 5.346], [3.434, 4.455, 7.254], [9.718, 8.455, 5.728], [8.378, 7.651, 6.264], [3.789, 1.864, 11.138], [2.075, 3.414, 9.993], [3.227, 8.516, 6.735], [7.942, 6.994, 12.455], [1.786, 7.934, 12.666], [0.26, 10.12, 12.516], [3.613, 6.975, 6.407], [9.502, 8.414, 16.278], [4.601, 4.161, 10.102], [6.135, 9.835, 6.337], [8.755, 5.923, 10.113], [0.512, 7.299, 9.173], [6.496, 2.896, 14.75], [0.296, 9.447, 7.935], [5.799, 5.492, 6.712], [6.855, 1.324, 11.539], [1.442, 9.442, 10.395], [2.231, -0.39, 22.094], [6.066, 8.364, 21.615], [9.987, 0.18, 18.531], [0.863, -0.386, 23.567], [1.909, 6.568, 19.909], [10.068, 1.359, 23.194], [2.23, 6.61, 22.093], [10.068, 8.358, 23.197], [6.493, 4.312, 17.763], [7.07, 6.33, 15.412], [3.993, 0.117, 16.37], [8.687, 5.578, 17.651], [6.111, 6.613, 23.573], [8.94, 5.429, 15.613], [8.923, -0.391, 23.622], [5.65, 4.533, 19.574], [3.343, 1.36, 21.81], [0.788, 4.8, 19.482], [4.41, 8.247, 18.245], [9.668, 1.961, 13.31], [0.864, 6.612, 23.567], [8.923, 3.11, 23.621], [4.815, 8.358, 23.198], [7.48, 6.61, 22.099], [7.378, 3.129, 19.974], [0.816, 4.866, 21.61], [3.168, 10.043, 18.233], [8.591, 1.36, 21.81], [4.824, -0.165, 19.372], [1.924, 8.516, 17.6], [8.19, 3.273, 18.034], [2.23, 3.11, 22.093], [6.22, 8.673, 19.23], [8.922, 6.609, 23.624], [6.111, -0.388, 23.571], [8.592, 4.861, 21.81], [1.55, 5.24, 17.632], [6.069, 1.39, 19.546], [8.594, 8.359, 21.811], [6.112, 3.112, 23.573], [4.815, 4.859, 23.199], [9.07, 3.443, 16.171], [10.05, 3.165, 18.924], [4.816, 1.358, 23.2], [8.638, 9.777, 17.282], [4.356, 5.817, 19.114], [0.816, 8.364, 21.61], [6.065, 4.864, 21.616], [1.884, 3.175, 19.995], [0.863, 3.111, 23.565], [3.67, 3.111, 23.621], [7.074, 6.445, 19.76], [10.759, 5.97, 15.223], [10.038, 1.806, 15.218], [8.55, 0.574, 15.717], [7.48, -0.391, 22.099], [7.291, -0.318, 19.986], [2.098, 1.3, 17.78], [7.15, 1.581, 17.801], [3.671, -0.391, 23.622], [2.071, 4.914, 15.586], [0.816, 1.365, 21.608], [3.344, 8.36, 21.807], [1.954, -0.261, 19.896], [10.067, 4.86, 23.195], [7.479, 3.11, 22.099], [6.064, 1.365, 21.615], [2.962, 6.734, 18.147], [4.733, 2.816, 19.492], [3.67, 6.61, 23.62], [0.844, 1.476, 19.363], [3.343, 4.86, 21.808], [3.6, 6.282, 16.233], [5.325, 4.613, 15.916], [8.383, 4.517, 13.74], [10.825, 8.47, 19.461], [9.689, 4.485, 11.873], [6.358, 6.77, 13.611], [3.701, 1.607, 13.909], [5.816, 4.898, 13.231], [3.032, 10.185, 12.301], [0.914, 8.49, 15.427], [6.618, 9.334, 17.294], [1.144, 3.088, 15.268], [5.274, 8.287, 13.865], [6.216, 0.955, 15.754], [4.968, 8.304, 16.03], [3.505, 3.435, 16.054], [0.198, 1.8, 11.056], [2.679, 1.636, 15.717]]}, "run_times": ["melt and quench of 2 cells with the learned potential PET-MAD, 64 runs (162 atoms): 1,901 to 6,134 s each on 4 vCPUs (AMD EPYC, Intel Xeon).", "r²SCAN relaxation, 128 runs (162 atoms): 123 to 1,045 s each on 16 vCPUs (AMD EPYC, Intel Xeon).", "HSE06 single point, 4 runs (162 atoms): 644 to 1,051 s each on 16 vCPUs (Intel Xeon)."]}